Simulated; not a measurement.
{"formula": "NiI2", "space_group": "R-3m", "property": "phonon spectrum", "method": {"name": "harmonic phonons by finite displacements in r²SCAN+U+rVV10", "program": "The DFT code for the forces and phonopy 4.13 for the interpolation, with our own scripts for the force constants and sums", "known_error": "In our tests of r²SCAN on magnetic insulators, mostly with a U, the highest optical frequency at Γ, without any longitudinal shift, was typically 1% from the measured one and at worst 35% (17 crystals), and the entropy, which lacks the spins' part, up to 22% too low (4)."}, "notes": ["The force constants are from frozen waves at 4 distinct wavevectors, on a superlattice that is at least 7 Å across.", "The LO–TO splitting is from Born charges and ε∞ found by perturbation theory with PBEsol+U, on the crystal as relaxed in PBEsol+U, with a U of 6.2 eV on Ni, so the longitudinal modes and the highest frequency are less sure than the rest.", "The optical frequencies at Γ are without the shift of the longitudinal modes.", "The sums over the modes are given whether or not the crystal survives to each temperature, and leave out anharmonicity, thermal expansion and the spins' part.", "An instability between the calculated wavevectors could be missed, as could a weak one to a uniform strain.", "The Debye temperature is that of a Debye spectrum with the same mean frequency, and can lie far from the usual one, which rests on the sound waves.", "The dispersion's lines are in the reciprocal axes of the conventional cell, and run from Γ up to the wave that doubles the primitive cell. A point with * is interpolated, which is least sure for the lowest branches, and can make a real mode imaginary. At ζ = 0 the longitudinal modes have their shift for that direction. On a superlattice under 10 Å across, a low mode with * can be off by half or more, as one was in our test of HfVGe.", "Wavevectors q are in the reciprocal axes of the conventional cell.", "The values leave out spin–orbit coupling.", "The remaining notes are on the crystal's structure and ground state.", "In our tests on five chlorides and bromides, the gap in r²SCAN with a U was up to 1.5 eV too narrow.", "With spin–orbit coupling a gap in r²SCAN+U+rVV10 is usually too narrow, so it needn't be nearer the real one than the gap without.", "r²SCAN+U+rVV10 can choose the wrong magnetic order, or give one to a crystal that really has none."], "caution": "Some of these results are doubtful; see the notes after them.", "structure": {"cell": {"a": 3.948, "c": 19.913}, "sites": [["Ni", "3a", 0, 0, 0], ["I", "6c", 0, 0, 0.2555]], "relaxed_in": "r²SCAN+U+rVV10 (U = 2.4 eV on Ni)", "starting_structure": "a calculated one from the Materials Project"}, "values": {"has_imaginary_modes": false, "highest_frequency_cm-1": 189, "optical_frequencies_at_gamma_cm-1": [75, 75, 128, 148, 148, 183], "highest_longitudinal_frequency_at_gamma_cm-1": 187, "frequencies_at_zone_boundary_cm-1": {"q = (0, 0, 3/2)": [18, 18, 36, 73, 73, 121, 148, 148, 189], "q = (0, 1/2, 1)": [73, 75, 77, 79, 115, 128, 148, 148, 183], "q = (1/2, 0, 1/2)": [75, 77, 80, 86, 111, 125, 147, 149, 179]}, "dispersion_cm-1": {"(ζ, 0, 0)": {"ζ = 0": [0, 0, 0, 75, 75, 128, 148, 169, 183], "ζ = 3/8*": [60, 64, 81, 92, 111, 121, 147, 153, 179], "ζ = 3/4*": [40, 50, 75, 78, 103, 119, 149, 165, 174], "ζ = 9/8*": [28, 28, 45, 75, 84, 122, 148, 160, 182], "ζ = 3/2": [73, 75, 77, 79, 115, 128, 148, 148, 183]}, "(ζ, ζ, 0)": {"ζ = 0": [0, 0, 0, 75, 75, 128, 148, 169, 183], "ζ = 1/6*": [42, 56, 83, 86, 101, 119, 148, 165, 174], "ζ = 1/4*": [68, 78, 91, 99, 102, 118, 148, 158, 171], "ζ = 1/3*": [77, 86, 86, 106, 108, 114, 147, 163, 164], "ζ = 1/2": [73, 75, 77, 79, 115, 128, 148, 148, 183]}, "(0, 0, ζ)": {"ζ = 0": [0, 0, 0, 75, 75, 128, 148, 148, 187], "ζ = 3/8*": [7, 7, 13, 74, 74, 127, 148, 148, 187], "ζ = 3/4*": [13, 13, 25, 74, 74, 125, 148, 148, 188], "ζ = 9/8*": [17, 17, 33, 73, 73, 122, 148, 148, 188], "ζ = 3/2": [18, 18, 36, 73, 73, 121, 148, 148, 189]}}, "density_of_states": {"bin_width_cm-1": 10, "percent_of_modes": [0, 1, 2, 3, 3, 4, 5, 11, 15, 4, 6, 8, 6, 0, 12, 6, 5, 9, 2]}, "mean_frequency_cm-1": 110, "mean_frequency_by_element_cm-1": {"Ni": 146, "I": 92}, "debye_temperature_of_the_mean_frequency_K": 211, "widest_gap_cm-1": 19, "branch_groups": [{"branches": 6, "range_cm-1": [0, 128], "kinetic_energy_percent": {"I": 91}}, {"branches": 3, "range_cm-1": [147, 189], "kinetic_energy_percent": {"Ni": 83, "I": 17}}], "zero_point_energy_meV_per_atom": 20.4, "vibrational_free_energy_meV_per_atom": {"50 K": 19, "100 K": 12, "200 K": -16, "298 K": -55, "600 K": -221, "1000 K": -501}, "vibrational_entropy_J_per_K_mol_atoms": {"50 K": 7.2, "100 K": 18.6, "200 K": 33.9, "298 K": 43.5, "600 K": 60.7, "1000 K": 73.3}, "isochoric_heat_capacity_J_per_K_mol_atoms": {"50 K": 12.2, "100 K": 20.0, "200 K": 23.5, "298 K": 24.3, "600 K": 24.8, "1000 K": 24.9}, "isochoric_specific_heat_at_298_K_J_per_g_K": 0.233, "mean_on_site_force_constant_N_per_m": {"Ni": 78, "I": 71}, "rms_displacement_along_one_axis_at_298_K_Å": {"Ni": 0.12, "I": 0.12}, "rms_displacement_along_one_axis_at_0_K_Å": {"Ni": 0.049, "I": 0.042}, "rms_displacement_by_axis_at_298_K_Å": {"Ni": {"c": 0.144, "perpendicular to c": 0.106}, "I": {"c": 0.136, "perpendicular to c": 0.111}}}, "measured": ["Measured: heat capacity 25.8 J/(K·mol of atoms) (298.15 K).", "Measured: heat capacity 77.4 J/(mol K) (298.15 K).", "Measured: standard entropy 138.7 J/(mol K) (298 K)."], "ground_state": {"method": "r²SCAN+U+rVV10", "program": "dft", "energy_above_hull_meV_per_atom": 0, "magnetic_order": "antiferromagnetic"}, "notes_on_the_results": {"notes": ["The zone's boundary is listed only where a wave doubles the cell. The softest mode there has 81% of its kinetic energy on I and 19% on Ni, and moves the atoms mostly perpendicular to c.", "The displacements are rough, since they rest on long waves that slide layers, chains or molecules past one another.", "The forces are those of its calculated antiferromagnetic order at 0 K."]}, "run_times": {"this_property": ["r²SCAN+U+rVV10 single point (6 atoms, 128 k-points, spin-polarised): 15 s on 4 vCPUs (AMD EPYC).", "r²SCAN+U+rVV10 single point, 14 runs (spin-polarised): from 10 s (6 atoms, 128 k-points) to 32 s (12 atoms, 64 k-points) on 16 vCPUs, summing to 4.3 min.", "PBEsol+U single point (6 atoms, 64 k-points, spin-polarised): 6 s on 4 vCPUs (AMD EPYC).", "PBEsol+U relaxation, 2 runs (6 atoms, spin-polarised): 13 s (64 k-points, 7 steps) and 15 s (256 k-points, 3 steps) on 4 vCPUs (AMD EPYC).", "PBEsol+U single point with band energies, 5 runs (6 atoms, 256 k-points, spin-polarised): from 11 s (bands at 24 k-points) to 17 s (bands at 53 k-points) on 4 vCPUs (AMD EPYC), summing to 65 s.", "PBEsol+U DFPT permittivity and Born charges with their ground state (6 atoms, 128 k-points, further k-points of its own for the field's response, spin-polarised): 47 s on 16 vCPUs (AMD EPYC).", "phonopy, phonon spectrum and thermal properties from given force constants (3 atoms): 1 s on 4 vCPUs (AMD EPYC).", "phonopy, phonon density of states from given force constants (3 atoms): 1 s on 4 vCPUs (AMD EPYC).", "phonopy, phonon dispersion from given force constants (3 atoms): 1 s on 4 vCPUs (AMD EPYC).", "Together these used 89 vCPU-minutes."]}}